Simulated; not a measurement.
{"formula": "CaAcAlS4", "space_group": "P2_1/m", "property": "refractive index and optical absorption", "method": {"name": "r²SCAN by independent particles, moved to HSE06's gap, without excitons, local fields, phonons or spin–orbit coupling", "program": "dft", "known_error": "In our tests on 54 crystals with direct gaps over 1.2 eV, it missed the refractive index measured below the gap by 3% on average, while Abbe numbers were about a quarter too high, and absorption near the edge was often only half the measured."}, "notes": ["The onsets share the error of HSE06's gap. In our tests on 150 semiconductors to which it gave 1 to 4 eV, HSE06 missed the measured gap by 0.3 eV on average, and was up to about 1 eV too narrow in ionic ones.", "Coordinates of k are in the reciprocal axes of the conventional cell.", "The remaining notes are on the crystal's structure and ground state.", "The gap in r²SCAN is typically 20 to 30% too narrow, by our tests."], "values": {"refractive_index_at_long_wavelengths": 2.25, "electronic_permittivity": 5.07, "refractive_index_at_589_nm": 2.34, "refractive_index_at_589_nm_by_polarisation": {"along b": 2.3, "at 4° from a": 2.33, "nearly perpendicular to the ab plane": 2.39}, "birefringence_at_long_wavelengths": 0.078, "birefringence_at_589_nm": 0.085, "abbe_number": 20, "onset_of_direct_absorption_at_1_per_μm_eV": 3.98, "onset_above_band_gap_eV": 1.21, "onset_of_direct_absorption_at_10_per_μm_eV": 4.47, "direct_absorption_at_589_nm_per_μm": 0, "efficiency_of_an_ideal_solar_cell_0.5_μm_thick_by_direct_absorption_percent": 0.4}, "structure": {"cell": {"a": 6.63, "b": 6.701, "c": 8.068, "beta": 107.9}, "sites": [["Ca", "2e", 0.2191, 0.25, 0.0516], ["Al", "2e", 0.7608, 0.25, 0.1844], ["Ac", "2e", 0.2562, 0.25, 0.5649], ["S", "2e", 0.563, 0.25, 0.91], ["S", "2e", 0.5704, 0.25, 0.3708], ["S", "4f", 0.0057, 0.0015, 0.7528]], "relaxed_in": "r²SCAN", "starting_structure": "a calculated one from the Alexandria database"}, "ground_state": {"method": "r²SCAN", "program": "dft", "energy_above_hull_meV_per_atom": 48, "magnetic_order": "none"}, "notes_on_the_results": {"notes": ["Every transition is moved up by 0.51 eV, which makes the least direct gap 3.02 eV, as in HSE06. The band gap in HSE06 is 2.77 eV, and without phonons nothing is absorbed between the two.", "The transition across r²SCAN's least direct gap, at the zone-boundary point k = (0.5, 0, 0), is forbidden or nearly so: its Kane energy 2|p|²/m is under 0.01 eV. The first transition at that point whose mean Kane energy is 1 eV or more lies 1.08 eV higher.", "Direct absorption that is under 1 per μm, but can still matter in a thick piece, begins at the least direct gap of 3.02 eV.", "Some polarisation reaches 1 per μm at 3.74 eV, and at 4.16 eV all of them do, a spread of 0.42 eV. The first polarisation lies along b and the last at 16° from a, 90° apart.", "Up to 10 eV, the mean ε₂, smoothed by 0.1 eV, has a peak of 9.4 at 6.5 eV.", "Sunlight (AM1.5G) offers 3.3 mA/cm² above the band gap of 2.77 eV, of which a film 500 nm thick on a mirror, with no reflection at its front, absorbs 0.2 by direct transitions. With only the radiative loss of a perfect absorber with that gap, a film's efficiency would be 0.4%."]}, "run_times": {"this_property": ["HSE06 single point with band energies (14 atoms, 24 k-points, bands at 2 k-points): 29 s on 16 vCPUs (Intel Xeon).", "r²SCAN single point with independent-particle optics, 2 runs (14 atoms, 60 k-points): 52 s (1 k-point for the optics, 62 empty bands) and 15 min (97 empty bands, k·p interpolation between the k-points) on 4 vCPUs (Intel Xeon).", "Together these used 71 vCPU-minutes."]}}